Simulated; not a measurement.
{"formula": "YFe", "space_group": "R-3m", "property": "plasma frequency and Fermi velocity", "method": {"name": "r²SCAN+rVV10", "program": "The DFT code and BoltzTraP2 26.3.1", "known_error": "In our tests on 28 metals, its plasma frequencies missed the measured ones by 13% in the median and were mostly too high, most of all in the magnets Fe and FeSn, at 1.7 and 2.6 times the measured."}, "notes": ["BoltzTraP2 interpolated the bands from 213 irreducible k-points. The sums over the Fermi surface are at 300 K, without spin–orbit coupling. The plasma frequency is Drude's, unscreened. All electrons are taken to have one mean free path λ, which isn't calculated. Correlations that make electrons heavier are left out.", "These are the figures of the magnetic order that is given, and can change much with that order.", "The remaining notes are on the crystal's structure and ground state.", "r²SCAN puts the magnetic metals Cr, Fe and Co too low in energy beside many of their compounds, so one that has been made can seem unstable, most of all where that element is among its competing phases.", "r²SCAN+rVV10 can give a metal moments that are too large, or that the real one lacks, and can choose the wrong order."], "caution": "The crystal's structure or ground state is in some doubt; see the notes after the results.", "structure": {"cell": {"a": 4.003, "c": 19.921}, "sites": [["Y", "6c", 0, 0, 0.0911], ["Fe", "6c", 0, 0, 0.3249]], "relaxed_in": "r²SCAN+rVV10", "starting_structure": "a calculated one, made by putting other elements into a structure from the Materials Project or the Crystallography Open Database and relaxing it with the learned potential PET-OMat"}, "values": {"plasma_frequency_eV": 3.34, "rms_fermi_velocity_1e5_m_per_s": 3.42, "resistivity_times_mean_free_path_1e-16_ohm_m2": 16.5, "lowest_plasma_frequency_eV": 2.61, "highest_plasma_frequency_eV": 3.64, "resistivity_times_mean_free_path_along_best_axis_1e-16_ohm_m2": 13.1, "resistivity_times_mean_free_path_along_worst_axis_1e-16_ohm_m2": 35.2, "spin_polarisation_of_current_percent": 22}, "ground_state": {"method": "r²SCAN+rVV10", "program": "dft", "energy_above_hull_meV_per_atom": 170, "magnetic_order": "ferromagnetic"}, "notes_on_the_results": {"notes": ["The plasma frequency is 3.64 eV in the ab plane and 2.61 along c, with a root mean square of 3.34.", "The resistivity times λ is 13.1 × 10⁻¹⁶ Ω m² in the ab plane and 35.2 along c, with a harmonic mean of 16.5.", "The mean plasma frequency is 2.61 eV for the majority spin and 2.08 eV for the minority spin, which add in squares. In these sums the two spins have 0.38 and 0.46 states per eV and atom, with root-mean-square velocities of 3.95 and 2.89 × 10⁵ m/s. With one relaxation time, the current's spin polarisation is 22%, in favour of the majority spin.", "The remaining notes are on the crystal's structure and ground state.", "Another structure of this formula, one built by analogy in space group Pnma, lies 35 meV per atom below the crystal."]}, "run_times": {"this_property": ["r²SCAN+rVV10 single point with band energies, 3 runs (4 atoms, 2,704 k-points, spin-polarised): from 15 s (bands at 98 k-points) to 18 s (bands at 320 k-points) on 16 vCPUs (AMD EPYC), summing to 49 s.", "BoltzTraP2, band interpolation and Boltzmann transport, 2 runs (4 atoms): 7 s (7 bands, 98 irreducible k-points) and 8 s (8 bands, 213 irreducible k-points) on 4 vCPUs (AMD EPYC).", "Together these used 14 vCPU-minutes."]}}